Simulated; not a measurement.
{"formula": "GeS", "space_group": "Pnma", "property": "the gap and the moments in a hybrid functional", "method": {"name": "a hybrid functional, starting from the crystal as relaxed in r²SCAN+rVV10", "program": "dft", "settings": {"hybrid": "PBE0"}, "run_in": "PBE0", "as_run": ["The DFT code calculated the crystal as relaxed in r²SCAN+rVV10, with no atom moved, in PBE0, which has 25% exact exchange at every range, with the rest of exchange and correlation from PBE."], "in_general": "Bands and any moments are made self-consistent in the hybrid from the ground state's magnetic order, with atoms held and without spin–orbit coupling. The less a crystal screens, the more exact exchange it needs. In our tests against 125 nonmagnetic solids' measured gaps, HSE06 was mostly nearer where PBE0 gave under 5 eV, which averaged 0.5 too wide. PBE0 was nearer above. Beyond 6.5 eV both fell short. The DFT code gives the levels and the moments, and our own scripts find the band edges among them."}, "notes": ["The DFT code calculated the crystal as relaxed in r²SCAN+rVV10, with no atom moved, in PBE0, which has 25% exact exchange at every range, with the rest of exchange and correlation from PBE."], "structure": {"cell": {"a": 10.574, "b": 3.604, "c": 4.424}, "sites": [["Ge", "4c", 0.1244, 0.25, 0.1302], ["S", "4c", 0.3476, 0.25, 0.9902]], "relaxed_in": "r²SCAN+rVV10", "starting_structure": "a measured one from the Crystallography Open Database"}, "values": {"band_gap_by_PBE0_in_eV": 2.34}, "notes_on_the_results": {"notes": ["Band gap (PBE0): 2.34 eV, indirect, from Γ to a point near k = (0, 0.36, 0). The least direct gap is 2.36 eV, at Γ. r²SCAN+rVV10's own gap is 1.29 eV, and direct. Here k is in the reciprocal axes of the conventional cell."]}, "run_times": {"this_calculation": ["PBE0 single point with band energies (8 atoms, 96 k-points, bands at 5 k-points): 79 s on 16 vCPUs (AMD EPYC)."]}}